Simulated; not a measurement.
{"formula": "CaYF5", "space_group": "C2/c", "property": "spin–orbit splittings at the band edges", "method": {"name": "r²SCAN with spin–orbit coupling", "program": "dft", "known_error": "In our tests on 11 semiconductors with no atom heavier than tellurium, r²SCAN's split-off energies were typically 5% under the measured ones (in Carrier and Wei, arXiv:cond-mat/0403409), while its gaps are usually too narrow, and its spin splittings have had only one test against measurement (Sakano et al., arXiv:1205.3005)."}, "notes": ["The bands, and so the gap, were made self-consistent with spin–orbit coupling, with no atom moved.", "The crystal has an inversion, which with time reversal keeps every level twofold, so no band's spins are split.", "The remaining notes are on the crystal's structure and ground state.", "The gap of a halide in r²SCAN is typically 25 to 35% too narrow, by our tests."], "structure": {"cell": {"a": 4.204, "b": 15.231, "c": 5.536, "beta": 94.11}, "sites": [["Ca", "4e", 0, 0.1804, 0.25], ["Y", "4e", 0, 0.4222, 0.25], ["F", "4e", 0, 0.8721, 0.25], ["F", "8f", 0.0019, 0.3054, 0.9957], ["F", "8f", 0.2406, 0.4576, 0.6119]], "relaxed_in": "r²SCAN", "starting_structure": "a guess, made by putting other elements into another crystal's structure, and relaxing or resizing it with learned potentials"}, "values": {"r²SCAN_gap_without_the_coupling_eV": 7.98, "r²SCAN_gap_with_the_coupling_eV": 7.98, "valence_top_at": "Γ", "conduction_bottom_at": "Γ", "valence_spin_splitting_meV": 0, "valence_spin_splitting_coefficient_α_eV_Å": 0, "conduction_spin_splitting_meV": 0, "conduction_spin_splitting_coefficient_α_eV_Å": 0}, "ground_state": {"method": "r²SCAN", "program": "dft", "energy_above_hull_meV_per_atom": 51, "magnetic_order": "none"}, "notes_on_the_results": {"notes": ["Without the coupling, neither edge is a threefold level that lies clear of the other bands, so no split-off energy is given."]}, "run_times": {"this_property": ["r²SCAN+SOC single point with band energies (14 atoms, 48 k-points, with a search for the band edges over many further k-points): 12 s on 16 vCPUs (AMD EPYC)."]}}